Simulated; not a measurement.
{"formula": "Mg4GeS6", "space_group": "Cc", "property": "band gap under pressure", "method": {"name": "r²SCAN, from cells of slightly less and more volume with the shape and atoms relaxed, at 0 K", "program": "dft", "known_error": "In our tests of r²SCAN on nine mostly stiff crystals without moments, the gap's dE/d ln V was on average 1.0 eV from the measured one and its dE/dP 7 meV per GPa, though a soft crystal's error per GPa can be many times that."}, "notes": ["The remaining notes are on the crystal's structure and ground state.", "The gap in r²SCAN is typically 20 to 30% too narrow, by our tests."], "caution": "Some of these results are doubtful; see the notes after them.", "structure": {"cell": {"a": 12.186, "b": 6.945, "c": 12.245, "beta": 110.26}, "sites": [["Mg", "4a", 0, 0.089, 0], ["Mg", "4a", 0.136, 0.3137, 0.3494], ["Mg", "4a", 0.3235, 0.385, 0.691], ["Mg", "4a", 0.3465, 0.1123, 0.0003], ["Ge", "4a", 0.0708, 0.2213, 0.7514], ["S", "4a", 0.123, 0.4786, 0.6768], ["S", "4a", 0.1395, 0.0423, 0.2034], ["S", "4a", 0.145, 0.2721, 0.9405], ["S", "4a", 0.3243, 0.2401, 0.5069], ["S", "4a", 0.3799, 0.2705, 0.1913], ["S", "4a", 0.4528, 0.2811, 0.887]], "relaxed_in": "r²SCAN", "starting_structure": "a calculated one from the Alexandria database"}, "values": {"gap_slope_with_pressure_meV_per_GPa": null, "gap_slope_with_log_volume_eV": null, "least_direct_gap_slope_with_log_volume_eV": null, "hydrostatic_bulk_modulus_GPa": null}, "ground_state": {"method": "r²SCAN", "program": "dft", "energy_above_hull_meV_per_atom": 60, "band_gap_eV": 2.53, "magnetic_order": "none"}, "notes_on_the_results": {"notes": ["Under pressure the cell's shape doesn't follow smoothly, so the numbers that follow may be far off, and don't count as results. With 2% less and more volume (steps of 0.02 in ln V), and the shape and atoms relaxed, the pressure changes by +0.82 and −0.72 GPa, which is a bulk modulus of 38.4 GPa. Each 1% of volume changes a by 0.28%, b by 0.39% and c by 0.31%, and the angles too. The r²SCAN gap changes by −8 meV when squeezed and by +18 meV when stretched. Those make no single slope. The squeezed side alone gives a dE/d ln V of 0.40 eV and the stretched side 0.88, and neither counts as a result. The least direct gap changes by −8 meV when squeezed and by +18 meV when stretched. Those make no single slope. The squeezed side alone gives a dE/d ln V of 0.40 eV and the stretched side 0.88, and neither counts as a result."]}, "run_times": {"this_property": ["r²SCAN relaxation in a fixed cell, 9 runs (22 atoms, 81 k-points): from 35 s (3 steps) to 77 s (6 steps) on 16 vCPUs (Intel Xeon), summing to 8.2 min.", "r²SCAN single point with band energies, 3 runs (22 atoms, 24 k-points, bands at 32 k-points): 9 to 24 s each on 16 vCPUs, summing to 47 s.", "Together these used 2.4 vCPU-hours."]}}